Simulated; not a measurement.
{"formula": "Y8GaP3Se4", "space_group": "R-3m", "property": "electric field gradients and quadrupole couplings", "method": {"name": "r²SCAN", "program": "dft", "known_error": "In our tests on 74 crystals, 83 quadrupole couplings of various elements lay typically 10% from the measured ones, and within 25% four times in five, though small ones can be far off."}, "notes": ["The gradients are for atoms at rest. Vzz is the tensor's principal value of largest size. A coupling is the size of eQVzz/h, for the isotope's tabulated quadrupole moment Q (Stone, IAEA, INDC(NDS)-0833, 2021). A site's number counts its element's sites in the structure's order."], "caution": "Some of these results are doubtful; see the notes after them.", "structure": {"cell": {"a": 8.112, "c": 20.138}, "sites": [["Y", "6c", 0, 0, 0.2572], ["Y", "18h", 0.1667, 0.8333, 0.589], ["Ga", "3a", 0, 0, 0], ["P", "9e", 0.5, 0, 0], ["Se", "3b", 0, 0, 0.5], ["Se", "9d", 0.5, 0, 0.5]], "relaxed_in": "r²SCAN", "starting_structure": "a calculated one from the Alexandria database"}, "values": {"sites": {"Y1": {"Vzz_1e21_V_per_m2": 0.48, "asymmetry": 0.0}, "Y2": {"Vzz_1e21_V_per_m2": -2.09, "asymmetry": 0.1}, "Ga": {"Vzz_1e21_V_per_m2": -0.51, "asymmetry": 0.0, "Vzz_axis": "along c", "isotope": "69Ga", "quadrupole_coupling_size_MHz": 2.09, "highest_NQR_line_MHz": 1.04}, "P": {"Vzz_1e21_V_per_m2": -0.61, "asymmetry": 0.8}, "Se1": {"Vzz_1e21_V_per_m2": null}, "Se2": {"Vzz_1e21_V_per_m2": -2.25, "asymmetry": 0.62}}}, "ground_state": {"method": "r²SCAN", "program": "dft", "energy_above_hull_meV_per_atom": 18, "magnetic_order": "none"}, "notes_on_the_results": {"notes": ["In 10²¹ V/m², Vzz comes out as −0.06 (asymmetry 0.00) at Se1. That isn't given as a value, since it changes much with the k-points.", "By Löwdin's projections, Ga's p orbital along the axis of Vzz holds 0.96 electrons, and the two across it 0.92 each on average. These counts move charge from anions to cations, so they compare only between sites with like neighbours, and to about 0.03 electron. In our tests an imbalance of under 0.2 electron followed the gradient poorly.", "At Y1, Y2, P and Se2, a coarser mesh of k-points may change the gradient by up to a quarter, or by 0.04 × 10²¹ V/m² where it is small."]}, "run_times": {"this_property": ["r²SCAN single point with electric field gradients (16 atoms, 8×8×8 k-mesh): 11 s on 16 vCPUs (AMD EPYC).", "r²SCAN single point with electric field gradients (16 atoms, 6×6×6 k-mesh): 24 s on 4 vCPUs (AMD EPYC).", "r²SCAN single point (16 atoms, 8×8×8 k-mesh): 25 s on 16 vCPUs (AMD EPYC).", "Together these used 11 vCPU-minutes."]}}